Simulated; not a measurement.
{"formula": "HfCo7", "space_group": "P4/mmm", "property": "plasma frequency and Fermi velocity", "method": {"name": "r²SCAN", "program": "The DFT code and BoltzTraP2 26.3.1", "known_error": "In our tests on 28 metals, its plasma frequencies missed the measured ones by 13% in the median and were mostly too high, most of all in the magnets Fe and FeSn, at 1.7 and 2.6 times the measured."}, "notes": ["BoltzTraP2 interpolated the bands from 210 irreducible k-points. The sums over the Fermi surface are at 300 K, without spin–orbit coupling. The plasma frequency is Drude's, unscreened. All electrons are taken to have one mean free path λ, which isn't calculated. Correlations that make electrons heavier are left out.", "These are the figures of the magnetic order that is given, and can change much with that order.", "The remaining notes are on the crystal's structure and ground state.", "r²SCAN puts the magnetic metals Cr, Fe and Co too low in energy beside many of their compounds, so one that has been made can seem unstable, most of all where that element is among its competing phases.", "r²SCAN can give a metal moments that are too large, or that the real one lacks, and can choose the wrong order."], "values": {"plasma_frequency_eV": 3.71, "rms_fermi_velocity_1e5_m_per_s": 3.29, "resistivity_times_mean_free_path_1e-16_ohm_m2": 14.3, "lowest_plasma_frequency_eV": 3.27, "highest_plasma_frequency_eV": 4.45, "resistivity_times_mean_free_path_along_best_axis_1e-16_ohm_m2": 8.91, "resistivity_times_mean_free_path_along_worst_axis_1e-16_ohm_m2": 20.4, "spin_polarisation_of_current_percent": 5}, "structure": {"cell": {"a": 5.158, "c": 3.57}, "sites": [["Hf", "1a", 0, 0, 0], ["Co", "1c", 0.5, 0.5, 0], ["Co", "2f", 0, 0.5, 0], ["Co", "4k", 0.2664, 0.2664, 0.5]], "relaxed_in": "r²SCAN", "starting_structure": "a calculated one from the Alexandria database"}, "ground_state": {"method": "r²SCAN", "program": "dft", "energy_above_hull_meV_per_atom": 126, "magnetic_order": "ferromagnetic"}, "notes_on_the_results": {"notes": ["The plasma frequency is 3.27 eV in the ab plane and 4.45 along c, with a root mean square of 3.71.", "The resistivity times λ is 20.4 × 10⁻¹⁶ Ω m² in the ab plane and 8.91 along c, with a harmonic mean of 14.3.", "The mean plasma frequency is 2.68 eV for the majority spin and 2.56 eV for the minority spin, which add in squares. In these sums the two spins have 0.06 and 0.51 states per eV and atom, with root-mean-square velocities of 7.18 and 2.40 × 10⁵ m/s. With one relaxation time, the current's spin polarisation is 5%, in favour of the majority spin."]}, "run_times": {"this_property": ["r²SCAN single point with band energies, 3 runs (8 atoms, 882 k-points, spin-polarised): from 8 s (bands at 90 k-points) to 37 s (bands at 320 k-points) on 16 vCPUs, summing to 80 s.", "BoltzTraP2, band interpolation and Boltzmann transport, 2 runs (8 atoms, 17 bands): 16 s (210 irreducible k-points) and 23 s (90 irreducible k-points) on 4 vCPUs (AMD EPYC).", "Together these used 24 vCPU-minutes."]}}